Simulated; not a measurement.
{"formula": "(NH4)2TiF6", "space_group": "P-3m1", "property": "band gap", "method": {"name": "HSE06, without phonons or spin–orbit coupling, but for the values that name the coupling", "program": "dft", "known_error": "In our tests on crystals of molecules or rare-gas atoms, HSE06's gap was 2 to 4.6 eV narrower than our G₀W₀'s and 3.8 narrower than one measured band gap, though 0.3 above one edge of absorption."}, "notes": ["HSE06's band edges were sought on its k-mesh, at points where the ground state's bands lie at or near their edges, and where its own levels pointed to a narrower gap. So a place that symmetry doesn't fix is usually taken from those bands, and is only rough.", "Coordinates of k are in the reciprocal axes of the conventional cell."], "values": {"band_gap_eV": 7.14, "gap_type": "indirect", "valence_top_at": "near k = (0, 0.14, 0.3)", "conduction_bottom_at": "L", "least_direct_gap_eV": 7.18, "least_direct_gap_at": "near k = (0, 0.43, 0.36)", "band_gap_with_spin_orbit_eV": 7.13}, "structure": {"cell": {"a": 5.73, "c": 4.751}, "sites": [["N", "2d", "1/3", "2/3", 0.2452], ["H", "2d", "1/3", "2/3", 0.0296], ["H", "6i", 0.4308, 0.5692, 0.3122], ["Ti", "1a", 0, 0, 0], ["F", "6i", 0.1561, 0.8439, 0.7763]], "relaxed_in": "r²SCAN+rVV10", "starting_structure": "a calculated one from the Materials Project"}, "ground_state": {"method": "r²SCAN+rVV10", "program": "dft", "energy_above_hull_meV_per_atom": 15, "band_gap_eV": 5.48, "magnetic_order": "none"}, "notes_on_the_results": {"notes": ["The gap with spin–orbit coupling is HSE06's, less the 0.01 eV that the coupling takes from the gap in r²SCAN on this structure.", "The remaining notes are on the crystal's structure and ground state.", "The crystal lies 15 meV per atom above another structure of this formula, a measured one (COD 2107203) in space group P-3m1 too but with its atoms arranged differently."]}, "run_times": {"this_property": ["HSE06 single point with band energies (17 atoms, 48 k-points, bands at 2 k-points): 20 s on 16 vCPUs (Intel Xeon).", "r²SCAN single point, 2 runs (17 atoms): 8 s (80 k-points) and 13 s (384 k-points) on 4 vCPUs (Intel Xeon).", "r²SCAN single point with band energies, 2 runs (17 atoms, 80 k-points): 11 s (bands at 52 k-points) and 12 s (bands at 88 k-points) on 4 vCPUs (Intel Xeon).", "r²SCAN+SOC single point with band energies (17 atoms, 80 k-points, with a search for the band edges over many further k-points): 10 s on 16 vCPUs (Intel Xeon).", "Together these used 11 vCPU-minutes.", "Of these, the runs added for a study of the band edges with spin–orbit coupling (methods run: r²SCAN, r²SCAN+SOC) used 5.6 vCPU-minutes.", "A calculation may also rest on runs that weren't added for it."]}}